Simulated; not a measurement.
{"formula": "Pd3Sn", "space_group": "Pm-3m", "property": "relaxed structure and ground state", "method": {"name": "LDA", "program": "dft", "in_general": "The crystal is relaxed with density functional theory in a plane-wave PAW code, using LDA, the local density approximation, with spin. DFT starts from a learned potential's guess (PET-MAD or PET-OMat) where that lies near the starting structure, and from the starting structure too where the guess goes far. A few collinear magnetic orders are tried wherever a moment survives, and the relaxation keeps the starting symmetry unless such an order lowers it. All this is at 0 K, for perfectly ordered crystals, without zero-point energy, spin–orbit coupling, a Hubbard U or long-range dispersion forces.", "caveats": ["Its PAW files were made for PBE, and in tests two programs' LDA formation energies typically differed by 0.01 eV per atom, and by 0.02 in oxides."]}, "structure": {"cell": {"a": 3.938}, "sites": [["Pd", "3c", 0, 0.5, 0.5], ["Sn", "1a", 0, 0, 0]], "relaxed_in": "LDA", "starting_structure": "a measured one from the Crystallography Open Database", "before_relaxation": {"space_group": "Pm-3m", "cell": {"a": 3.967}, "sites": [["Pd", "3c", 0, 0.5, 0.5], ["Sn", "1a", 0, 0, 0]]}}, "values": {"volume_Å3_per_atom": 15.27, "density_g_per_cm3": 11.91, "formation_energy_eV_per_atom": -0.543, "band_gap_eV": 0.0, "magnetic_order": "none"}, "measured": ["Measured at an unlisted temperature: a = 3.967 Å (Shelton et al., The Canadian Mineralogist 19, 599, 1981; COD 9004160). The relaxed volume is 2.2% smaller."], "notes_on_the_results": {"notes": ["Relaxed Pd₃Sn: space group Pm-3m, 4 atoms in the primitive cell, 15.27 Å³ per atom, 11.91 g/cm³", "Neighbours: Pd has 8 Pd at 2.78 Å and 4 Sn at 2.78 Å [cuboctahedron]. Sn has 12 Pd at 2.78 Å [cuboctahedron]. The shortest Sn–Sn distance is 3.94 Å.", "Formation energy: −0.543 eV per atom, from fcc Pd (space group Fm-3m) and white Sn (space group I4_1/amd; LDA puts this form 18 meV per atom lower than grey Sn).", "Magnetism: no moments. No lower state came from starting with parallel spins.", "Band gap (LDA): none, as the valence and conduction bands overlap, by at least 0.49 eV. The density of states at the Fermi level, averaged over about 0.1 eV, is 0.22 per eV per atom."]}, "run_times": {"this_calculation": ["LDA single point, 4 runs (4 atoms): from 4 s (500 k-points, spin-polarised, light settings) to 5 s (128 k-points, spin-polarised) on 4 vCPUs (Intel Xeon), summing to 17 s.", "LDA relaxation, 2 runs (4 atoms): 4 s (686 k-points, 5 steps) and 9 s (3,456 k-points, 4 steps) on 4 vCPUs (Intel Xeon).", "LDA single point with band energies, 4 runs (4 atoms, 686 k-points): from 4 s (bands at 15 k-points) to 8 s (bands at 386 k-points) on 4 vCPUs, summing to 21 s.", "Together these used 3.4 vCPU-minutes."]}}